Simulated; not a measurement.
{"formula": "Tl2TeBr6", "space_group": "P4/mnc", "property": "relaxed structure and ground state", "method": {"name": "RPBE", "program": "dft", "in_general": "The crystal is relaxed with density functional theory in a plane-wave PAW code, using RPBE, a GGA functional, with spin. DFT starts from a learned potential's guess (PET-MAD or PET-OMat) where that lies near the starting structure, and from the starting structure too where the guess goes far. A few collinear magnetic orders are tried wherever a moment survives, and the relaxation keeps the starting symmetry unless such an order lowers it. All this is at 0 K, for perfectly ordered crystals, without zero-point energy, spin–orbit coupling, a Hubbard U or long-range dispersion forces.", "caveats": ["Spin–orbit coupling, which is left out, may narrow this gap. In our tests on 202 insulators with thallium, pooled over methods from PBE and r²SCAN to hybrids and G₀W₀, it took 0.15 eV off the gap in the median, and up to 1.0."]}, "values": {"volume_Å3_per_atom": 43.64, "density_g_per_cm3": 4.29, "formation_energy_eV_per_atom": -0.649, "band_gap_eV": 2.44, "least_direct_gap_eV": 2.55, "magnetic_order": "none"}, "structure": {"cell": {"a": 8.248, "c": 11.547}, "sites": [["Tl", "4d", 0, 0.5, 0.25], ["Te", "2a", 0, 0, 0], ["Br", "4e", 0, 0, 0.2388], ["Br", "8h", 0.1617, 0.2944, 0]], "relaxed_in": "RPBE", "starting_structure": "a measured one from the Crystallography Open Database", "before_relaxation": {"space_group": "P4/mnc", "cell": {"a": 7.468, "c": 10.682}, "sites": [["Tl", "4d", 0, 0.5, 0.25], ["Te", "2a", 0, 0, 0], ["Br", "4e", 0, 0, 0.255], ["Br", "8h", 0.2292, 0.2883, 0]]}}, "measured": ["Measured at an unlisted temperature: a = 7.468 Å and c = 10.682 Å (Journal of Alloys and Compounds 367, 115, 2004; COD 1533512). The relaxed volume is 31.9% larger. In the measured cell, the relaxed fractional coordinates put the farthest atom 0.51 Å from its measured place."], "notes_on_the_results": {"notes": ["Relaxed Tl₂TeBr₆: space group P4/mnc, 18 atoms in the primitive cell, 43.64 Å³ per atom, 4.29 g/cm³", "Neighbours: Tl has 8 Br (4 at 3.60 and 4 at 4.13 Å) [4 more Br at 4.69 Å]. Te has 6 Br (2 at 2.76 and 4 at 2.77 Å) [TeBr₆ octahedron]. Br1 has 1 Te at 2.76 Å and 4 Tl at 4.13 Å. Br2 has 1 Te at 2.77 Å and 2 Tl at 3.60 Å.", "DFT ends in this structure both from the starting structure and from a learned potential's guess.", "Formation energy: −0.649 eV per atom, from hcp Tl (space group P6_3/mmc), trigonal Te (space group P3_121) and solid Br₂ (space group Cmce).", "Magnetism: no moments survive from a start with parallel spins.", "Band gap (RPBE): 2.44 eV, indirect, from Γ to R. The least direct gap is 2.55 eV, at Γ. Spin–orbit coupling, which is left out, may narrow this gap. In our tests on 202 insulators with thallium, pooled over methods from PBE and r²SCAN to hybrids and G₀W₀, it took 0.15 eV off the gap in the median, and up to 1.0."]}, "run_times": {"this_calculation": ["RPBE single point, 2 runs (18 atoms, spin-polarised): 18 s (3×3×3 k-mesh) and 21 s (18 k-points) on 4 vCPUs (Intel Xeon).", "RPBE relaxation, 4 runs (18 atoms): from 13 s (8 k-points, 2 steps) to 41 s (18 k-points, 8 steps) on 4 vCPUs (Intel Xeon), summing to 1.8 min.", "RPBE relaxation (18 atoms, 64 k-points, 2 steps): 9 s on 16 vCPUs (Intel Xeon).", "RPBE single point with band energies, 2 runs (18 atoms, 18 k-points): 24 s (bands at 8 k-points) and 30 s (bands at 15 k-points) on 4 vCPUs (Intel Xeon).", "Together these used 16 vCPU-minutes."]}}